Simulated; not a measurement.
{"material": "amorphous SiO₂/largely crystalline HfO₂ with an oxide layer of 75% Rb and 25% Mg", "family": "dipole layers between amorphous silica and largely crystalline hafnia", "design": {"dopant": "Rb", "codopant": "Mg", "share": 25}, "added_cations_1e14_per_cm2": {"Mg": 1.81, "Rb": 5.44}, "method": "Learned potentials made this structure. NEP89 quenched the two films, and PET-MAD relaxed them, and then, with every mass set to 25 u, melted the middle of the stack at 5000 K, held it at 3200 K for 4.5 ps, cooled it to 1400 K in 9 ps and then to 100 K, and relaxed it. r²SCAN at 500 eV (PAW, Γ point, dipole correction) then relaxed it for up to 12 steps, towards 0.12 eV/Å. Atoms tagged 0 stayed where the potentials put them, and those tagged 2 moved as one body. The undoped stacks' and crystalline oxides' values were calculated beforehand in the DFT code, with the same PAW files. A threshold shift is the vacuum step of a blank, which is the same stack with a layer of HfO₂, less this stack's.", "check_against_measurements": "This method missed its check: for six elements, differences between mean shifts were 0.32 V off, where 0.25 was allowed and predicting no change gives 0.44. That supports a large change's direction, and not its size. The other quantities are unchecked. No measured shift was compared for Rb.", "limits": "There is no silicon channel, gate metal or fixed charge, and the layer was put at the interface by hand. The potentials have no explicit long-range electrostatics. PET-MAD's energies favour large dipoles more than r²SCAN's do, so it probably exaggerates differences between layers. The slab's free faces can set its gap. The melt's height is fixed by an assumed volume for each oxide, which the added thickness mostly repeats.", "note": "This is one small glass. Its step scatters from glass to glass by 0.6 to 1.2 V, depending on the layer, so only the mean of many is a prediction. A state's shares are as the DFT code divides it among the atoms, and another division would give other shares.", "zero_of_the_shifts": "The blank only adds HfO₂ to HfO₂, which should shift nothing, yet its vacuum step lies 0.26 ± 0.05 V from that of the stack with no layer, for an unknown cause. So the zero of these shifts is unsure by about that much, and those from the blank were mostly more negative than the measured ones.", "threshold_shift_of_all_cells_V": {"mean": -1.719, "standard_error": 0.12, "cells": 122, "mean_from_the_stack_with_no_layer": -1.463}, "r2SCAN": {"vacuum_step_hafnia_less_silica_eV": 0.651, "slab_gap_eV": 3.203, "highest_filled_state_shares": {"O": 0.92, "Si": 0.0, "Hf": 0.04, "Mg": 0.01, "Rb": 0.03}, "lowest_empty_state_shares": {"O": 0.68, "Si": 0.27, "Hf": 0.0, "Mg": 0.01, "Rb": 0.04}, "threshold_shift_V": -1.447, "largest_force_left_eV_per_angstrom": 0.1, "dopants": {"Mg": {"effective_coordination_number": 3.46, "oxygen_bond_angstrom": 1.917, "share_of_its_oxygens_on_Si": 0.43, "share_of_its_oxygens_on_Hf": 0.57}, "Rb": {"effective_coordination_number": 4.85, "oxygen_bond_angstrom": 2.897, "share_of_its_oxygens_on_Si": 0.57, "share_of_its_oxygens_on_Hf": 0.43}}, "Si_O_Si_bridges": 46, "oxygens_on_one_Si": 4, "O_O_bonds": 0}, "structure_from_the_learned_potentials": {"cell_angstrom": [10.5, 10.5, 29.0], "elements": "O Si O O Si O O O Si O O O Si Si O O Si O O Si Si Si O O O O O O O Si Si O O Si O Si Si O Si O O O O O O O Si O O Si O Si O Si O Si O O O Si O O O Si O O Si Si O O O O O O Hf O O Hf O Hf O Hf O O Hf O O O O O O Hf O O Hf Hf O O Hf O Hf O O O O O O Hf Hf Hf O Hf O Hf Hf O Hf O O O O Hf O O O Hf Hf O O Hf O O O Hf O O Hf O O O Hf O O O Mg O Rb Rb O O Rb Rb O O Rb Rb Mg", "tags": "1110100111100111100000000110110111001101000010001111101001101001000010112221222212112121221121211111221121111122211211221122122112221211122212211111111111111", "positions_angstrom": [[10.419, 7.566, 11.988], [9.791, 9.022, 11.863], [5.967, 6.171, 9.142], [5.727, 4.44, 7.326], [2.8, 8.163, 10.844], [9.86, 3.636, 5.926], [4.069, 10.345, 7.665], [7.462, 7.917, 10.484], [1.414, 0.404, 11.446], [6.99, 3.968, 9.801], [6.143, 7.827, 12.964], [3.89, 1.062, 5.322], [5.192, 7.603, 6.11], [6.024, 1.029, 10.928], [0.866, 5.594, 10.388], [3.243, 5.726, 9.089], [1.719, 6.293, 9.205], [2.062, 2.992, 5.675], [9.553, 6.292, 6.084], [6.739, 4.906, 8.484], [4.602, 10.347, 6.119], [10.162, 10.208, 6.552], [0.714, 2.523, 7.862], [4.682, 3.587, 5.238], [3.867, 2.398, 7.581], [8.39, 9.01, 12.704], [2.244, 1.518, 12.259], [0.279, 1.008, 5.755], [9.042, 2.434, 9.295], [8.448, 8.609, 9.367], [3.622, 2.554, 5.961], [1.801, 7.875, 9.604], [4.883, 1.703, 11.844], [6.956, 8.634, 11.88], [6.201, 0.14, 6.287], [4.479, 6.776, 8.954], [0.917, 6.284, 11.869], [0.624, 1.133, 10.234], [4.22, 1.172, 8.607], [3.24, 1.485, 9.866], [7.399, 4.626, 5.35], [4.439, 8.884, 5.412], [8.222, 4.952, 7.797], [5.248, 6.187, 5.316], [5.688, 1.119, 9.334], [1.017, 6.368, 7.792], [5.783, 4.693, 5.733], [9.318, 7.638, 8.42], [0.36, 5.216, 12.936], [9.299, 4.573, 13.108], [2.502, 9.683, 11.241], [3.409, 2.296, 11.338], [0.263, 10.204, 12.427], [8.778, 4.847, 6.25], [6.254, 10.031, 11.472], [7.301, 9.563, 6.79], [8.658, 9.953, 6.011], [9.006, 3.806, 11.64], [2.406, 7.033, 11.999], [10.303, 7.266, 7.176], [7.412, 1.819, 11.231], [10.142, 0.188, 8.106], [4.367, 7.405, 7.481], [8.165, 3.062, 10.496], [7.586, 9.566, 8.392], [0.325, 8.695, 6.522], [10.347, 1.604, 8.874], [0.586, 2.57, 6.247], [8.182, 5.688, 13.28], [6.732, 8.081, 6.387], [9.464, 9.425, 10.336], [4.291, 7.829, 10.228], [8.772, 9.55, 21.748], [5.273, 6.828, 21.947], [1.774, 8.302, 23.332], [8.868, 5.411, 18.065], [3.515, 1.906, 23.756], [0.02, 0.465, 22.226], [5.266, 4.298, 21.75], [0.02, 5.714, 22.233], [1.71, 2.71, 18.026], [5.275, 8.301, 23.337], [3.461, 5.475, 20.12], [3.771, 1.789, 16.225], [7.021, 0.464, 22.234], [3.618, 7.399, 16.247], [7.019, 1.903, 23.762], [7.104, 5.512, 20.081], [0.023, 9.597, 23.7], [1.771, 6.827, 21.945], [6.763, 8.31, 19.192], [8.775, 4.06, 19.592], [1.77, 1.578, 21.94], [8.967, 7.935, 18.044], [8.767, 3.05, 23.337], [1.772, 9.348, 19.598], [3.471, 0.229, 20.111], [1.533, 7.973, 18.05], [7.175, 1.438, 18.099], [5.274, 5.741, 18.088], [1.767, 3.049, 23.334], [7.026, 9.597, 23.71], [1.679, 5.444, 18.067], [8.758, 0.162, 18.112], [3.523, 7.157, 23.756], [7.073, 0.212, 20.126], [6.77, 3.071, 19.278], [5.271, 4.454, 19.663], [0.072, 1.482, 18.238], [3.326, 6.792, 17.965], [0.02, 1.902, 23.758], [3.521, 5.714, 22.231], [8.772, 6.828, 21.946], [3.382, 1.477, 18.029], [1.815, 4.06, 19.552], [8.77, 1.58, 21.944], [0.021, 6.747, 18.607], [0.012, 8.168, 20.042], [3.525, 9.6, 23.708], [0.024, 7.155, 23.761], [0.037, 2.973, 19.847], [8.764, 9.332, 19.589], [5.278, 9.548, 21.751], [5.271, 1.576, 21.948], [6.989, 6.976, 16.107], [8.774, 8.301, 23.334], [7.02, 5.713, 22.235], [0.009, 5.436, 20.132], [10.402, 1.462, 16.257], [3.52, 0.464, 22.231], [7.011, 4.346, 23.711], [1.777, 9.549, 21.747], [3.832, 3.089, 19.244], [5.267, 3.052, 23.336], [7.166, 1.931, 16.212], [0.041, 0.166, 20.017], [5.262, 9.617, 19.666], [8.762, 4.3, 21.753], [7.025, 7.154, 23.762], [1.768, 4.298, 21.751], [7.236, 6.711, 17.995], [0.013, 4.346, 23.707], [3.516, 4.349, 23.708], [8.892, 2.749, 18.024], [8.976, 2.769, 16.054], [1.792, 0.133, 18.042], [4.99, 9.63, 15.435], [8.322, 1.022, 13.809], [3.738, 8.317, 19.275], [3.307, 3.83, 11.466], [5.389, 3.983, 15.735], [5.392, 5.319, 11.94], [9.349, 3.536, 14.317], [5.316, 0.42, 18.114], [1.723, 3.097, 14.857], [1.107, 9.411, 15.658], [7.339, 7.015, 14.276]]}, "structure_after_r2SCAN": {"cell_angstrom": [10.5, 10.5, 29.0], "elements": "O Si O O Si O O O Si O O O Si Si O O Si O O Si Si Si O O O O O O O Si Si O O Si O Si Si O Si O O O O O O O Si O O Si O Si O Si O Si O O O Si O O O Si O O Si Si O O O O O O Hf O O Hf O Hf O Hf O O Hf O O O O O O Hf O O Hf Hf O O Hf O Hf O O O O O O Hf Hf Hf O Hf O Hf Hf O Hf O O O O Hf O O O Hf Hf O O Hf O O O Hf O O Hf O O O Hf O O O Mg O Rb Rb O O Rb Rb O O Rb Rb Mg", "tags": "1110100111100111100000000110110111001101000010001111101001101001000010112221222212112121221121211111221121111122211211221122122112221211122212211111111111111", "positions_angstrom": [[10.445, 7.609, 11.923], [9.792, 9.05, 11.841], [5.97, 6.174, 9.129], [5.727, 4.44, 7.326], [2.82, 8.186, 10.824], [9.86, 3.636, 5.926], [4.069, 10.345, 7.665], [7.477, 7.904, 10.457], [1.424, 0.424, 11.436], [6.972, 3.947, 9.776], [6.135, 7.835, 12.893], [3.89, 1.062, 5.322], [5.192, 7.603, 6.11], [6.048, 1.056, 10.914], [0.874, 5.622, 10.362], [3.253, 5.723, 9.079], [1.738, 6.306, 9.192], [2.062, 2.992, 5.675], [9.553, 6.292, 6.084], [6.739, 4.906, 8.484], [4.602, 10.347, 6.119], [10.162, 10.208, 6.552], [0.714, 2.523, 7.862], [4.682, 3.587, 5.238], [3.867, 2.398, 7.581], [8.389, 9.003, 12.677], [2.258, 1.529, 12.246], [0.279, 1.008, 5.755], [9.015, 2.406, 9.25], [8.454, 8.616, 9.362], [3.622, 2.554, 5.961], [1.839, 7.893, 9.57], [4.891, 1.71, 11.819], [6.953, 8.647, 11.831], [6.201, 0.14, 6.287], [4.479, 6.776, 8.954], [0.935, 6.324, 11.835], [0.628, 1.16, 10.23], [4.22, 1.172, 8.607], [3.238, 1.481, 9.858], [7.399, 4.626, 5.35], [4.439, 8.884, 5.412], [8.222, 4.952, 7.797], [5.248, 6.187, 5.316], [5.695, 1.155, 9.316], [1.017, 6.368, 7.792], [5.783, 4.693, 5.733], [9.318, 7.638, 8.42], [0.377, 5.271, 12.897], [9.319, 4.616, 12.988], [2.51, 9.7, 11.228], [3.42, 2.304, 11.327], [0.27, 10.226, 12.404], [8.778, 4.847, 6.25], [6.281, 10.043, 11.393], [7.301, 9.563, 6.79], [8.658, 9.953, 6.011], [9.067, 3.871, 11.505], [2.425, 7.054, 11.968], [10.303, 7.266, 7.176], [7.431, 1.845, 11.243], [10.142, 0.188, 8.106], [4.367, 7.405, 7.481], [8.172, 3.066, 10.463], [7.586, 9.566, 8.392], [0.325, 8.695, 6.522], [10.347, 1.604, 8.874], [0.586, 2.57, 6.247], [8.195, 5.728, 13.144], [6.732, 8.081, 6.387], [9.449, 9.464, 10.32], [4.308, 7.847, 10.208], [9.066, 9.834, 21.547], [5.567, 7.111, 21.746], [2.067, 8.586, 23.132], [9.158, 5.678, 17.844], [3.808, 2.19, 23.556], [0.313, 0.749, 22.026], [5.56, 4.582, 21.55], [0.313, 5.998, 22.033], [1.999, 2.957, 17.83], [5.569, 8.585, 23.137], [3.745, 5.746, 19.905], [3.938, 1.842, 15.98], [7.314, 0.747, 22.033], [3.88, 7.564, 15.997], [7.312, 2.187, 23.561], [7.403, 5.82, 19.867], [0.317, 9.881, 23.499], [2.064, 7.111, 21.744], [7.048, 8.598, 19.008], [9.073, 4.357, 19.41], [2.063, 1.862, 21.74], [9.255, 8.209, 17.88], [9.061, 3.334, 23.137], [2.062, 9.604, 19.406], [3.749, 0.505, 19.9], [1.836, 8.233, 17.842], [7.434, 1.711, 18.025], [5.574, 6.015, 17.878], [2.061, 3.333, 23.133], [7.32, 9.881, 23.509], [1.967, 5.692, 17.842], [9.016, 0.431, 17.935], [3.816, 7.441, 23.556], [7.355, 0.494, 19.931], [7.074, 3.361, 19.183], [5.564, 4.744, 19.468], [0.346, 1.743, 18.073], [3.607, 7.035, 17.75], [0.313, 2.186, 23.557], [3.814, 5.998, 22.031], [9.066, 7.112, 21.745], [3.651, 1.698, 17.829], [2.108, 4.335, 19.34], [9.063, 1.864, 21.744], [0.313, 7.029, 18.402], [0.321, 8.437, 19.844], [3.819, 9.883, 23.508], [0.318, 7.439, 23.56], [0.34, 3.254, 19.65], [9.057, 9.606, 19.404], [5.572, 9.832, 21.551], [5.564, 1.86, 21.747], [7.268, 7.38, 15.964], [9.068, 8.585, 23.134], [7.314, 5.997, 22.034], [0.31, 5.714, 19.92], [10.622, 1.713, 16.089], [3.814, 0.748, 22.03], [7.304, 4.629, 23.511], [2.07, 9.832, 21.546], [4.177, 3.393, 18.908], [5.561, 3.335, 23.136], [7.339, 2.193, 16.128], [0.32, 0.437, 19.821], [5.541, 9.883, 19.489], [9.055, 4.584, 21.553], [7.318, 7.437, 23.562], [2.061, 4.582, 21.55], [7.529, 6.996, 17.838], [0.306, 4.629, 23.507], [3.81, 4.632, 23.508], [9.153, 3.002, 17.893], [9.152, 2.984, 15.952], [2.05, 0.385, 17.861], [5.398, 9.772, 15.411], [8.56, 0.955, 13.988], [4.043, 8.6, 19.018], [3.321, 3.839, 11.45], [5.497, 4.119, 15.586], [5.41, 5.333, 11.97], [9.382, 3.553, 14.15], [5.59, 0.688, 17.945], [1.884, 3.312, 14.774], [1.706, 9.745, 15.448], [7.494, 7.151, 14.142]]}, "run_times": ["melt and quench of 2 cells with the learned potential PET-MAD, 64 runs (157 atoms): 2,213 to 6,063 s each on 4 vCPUs (AMD EPYC, Intel Xeon).", "r²SCAN relaxation, 122 runs (157 atoms): 121 to 1,077 s each on 16 vCPUs (AMD EPYC, Intel Xeon).", "HSE06 single point, 4 runs (157 atoms): 434 to 821 s each on 16 vCPUs (AMD EPYC, Intel Xeon)."]}